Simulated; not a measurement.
{"formula": "SrMn3(P2O7)2", "space_group": "P2_1/c", "property": "infrared spectrum", "method": {"name": "r²SCAN+U (U = 1.7 eV on Mn), from the harmonic vibrations at Γ and the Born charges, with those charges from Berry phases, and with the electronic permittivity in HSE06", "program": "dft", "known_error": "In our tests of r²SCAN on 200 measured infrared and Raman lines of 41 crystals, half of the frequencies were within 1.6% and nine in ten within 7%, soft ones worst, but no intensity was compared with a measurement; none of those tests was on a magnet."}, "notes": ["In our tests HSE06's electronic permittivity was 5% below the measured one in MnO, and 7 to 25% below PBEsol+U's in four oxides.", "By symmetry, the optical modes are 30Ag + 30Bg, seen in Raman spectra alone; and 35Au + 34Bu, seen in infrared spectra alone.", "Only a few kinds of bond are examined in naming a mode's motion, so it may also stretch others.", "The lines are at their harmonic, transverse frequencies. Stability away from Γ wasn't calculated. Intensities are areas, averaged over directions and for a mole of the formula as it's written. A relative one has the largest as 100, and is null where symmetry forbids the line. Brackets give the direction of the field that is absorbed. Only the main shares of the kinetic energy are given.", "The remaining notes are on the crystal's structure and ground state.", "In our tests on oxides of divalent Mn or Ni, the gap in r²SCAN with a U was mostly too narrow, by up to 1.8 eV.", "r²SCAN+U can choose the wrong magnetic order, or give one to a crystal that really has none."], "caution": "Some of these results are doubtful; see the notes after them.", "values": {"infrared_active_lines": 69, "strongest_line_cm-1": 991, "its_intensity_km_per_mol": 1328, "total_intensity_km_per_mol": 14717, "highest_polar_longitudinal_frequency_cm-1": 1230, "lines": [{"frequency_cm-1": 76, "symmetry": "Au (∥ b)", "relative_intensity": 0, "raman_active": false, "kinetic_energy": "Sr 58%, O 17%, Mn 15%"}, {"frequency_cm-1": 86, "symmetry": "Bu (⊥ b)", "relative_intensity": 0, "raman_active": false, "kinetic_energy": "Sr 79%"}, {"frequency_cm-1": 97, "symmetry": "Bu (⊥ b)", "relative_intensity": 0, "raman_active": false, "kinetic_energy": "Sr 48%, Mn 24%, O 21%"}, {"frequency_cm-1": 99, "symmetry": "Ag", "relative_intensity": null, "raman_active": true, "kinetic_energy": "O 78%, P 19%"}, {"frequency_cm-1": 100, "symmetry": "Au (∥ b)", "relative_intensity": 4, "raman_active": false, "kinetic_energy": "Sr 62%, Mn 20%"}, {"frequency_cm-1": 106, "symmetry": "Bu (⊥ b)", "relative_intensity": 2, "raman_active": false, "kinetic_energy": "O 37%, Mn 30%, Sr 26%"}, {"frequency_cm-1": 107, "symmetry": "Au (∥ b)", "relative_intensity": 0, "raman_active": false, "kinetic_energy": "Mn 33%, Sr 30%, O 26%"}, {"frequency_cm-1": 111, "symmetry": "Au (∥ b)", "relative_intensity": 0, "raman_active": false, "kinetic_energy": "Sr 37%, Mn 28%, O 23%"}, {"frequency_cm-1": 118, "symmetry": "Bg", "relative_intensity": null, "raman_active": true, "kinetic_energy": "Mn 59%, O 32%"}, {"frequency_cm-1": 119, "symmetry": "Ag", "relative_intensity": null, "raman_active": true, "kinetic_energy": "Mn 59%, O 32%"}, {"frequency_cm-1": 127, "symmetry": "Au (∥ b)", "relative_intensity": 2, "raman_active": false, "kinetic_energy": "Mn 34%, Sr 29%, O 27%"}, {"frequency_cm-1": 128, "symmetry": "Bu (⊥ b)", "relative_intensity": 3, "raman_active": false, "kinetic_energy": "O 54%, Mn 40%"}, {"frequency_cm-1": 129, "symmetry": "Bg", "relative_intensity": null, "raman_active": true, "kinetic_energy": "O 62%, P 25%", "motion": "shifts P₂O₇ groups"}, {"frequency_cm-1": 130, "symmetry": "Bu (⊥ b)", "relative_intensity": 3, "raman_active": false, "kinetic_energy": "O 32%, Sr 30%, Mn 26%"}, {"frequency_cm-1": 133, "symmetry": "Ag", "relative_intensity": null, "raman_active": true, "kinetic_energy": "O 52%, Mn 29%, P 19%"}, {"frequency_cm-1": 138, "symmetry": "Au (∥ b)", "relative_intensity": 0, "raman_active": false, "kinetic_energy": "O 41%, Mn 40%"}, {"frequency_cm-1": 139, "symmetry": "Bu (⊥ b)", "relative_intensity": 1, "raman_active": false, "kinetic_energy": "Mn 49%, Sr 27%, O 16%"}, {"frequency_cm-1": 143, "symmetry": "Ag", "relative_intensity": null, "raman_active": true, "kinetic_energy": "Mn 49%, O 38%"}, {"frequency_cm-1": 143, "symmetry": "Bg", "relative_intensity": null, "raman_active": true, "kinetic_energy": "O 57%, P 30%", "motion": "shifts P₂O₇ groups"}, {"frequency_cm-1": 153, "symmetry": "Au (∥ b)", "relative_intensity": 4, "raman_active": false, "kinetic_energy": "O 48%, Mn 24%"}, {"frequency_cm-1": 154, "symmetry": "Bu (⊥ b)", "relative_intensity": 3, "raman_active": false, "kinetic_energy": "O 52%, Sr 22%, Mn 20%"}, {"frequency_cm-1": 158, "symmetry": "Bg", "relative_intensity": null, "raman_active": true, "kinetic_energy": "O 61%, Mn 21%, P 18%"}, {"frequency_cm-1": 162, "symmetry": "Bu (⊥ b)", "relative_intensity": 4, "raman_active": false, "kinetic_energy": "O 47%, Mn 33%"}, {"frequency_cm-1": 164, "symmetry": "Ag", "relative_intensity": null, "raman_active": true, "kinetic_energy": "O 62%, P 30%", "motion": "shifts P₂O₇ groups"}, {"frequency_cm-1": 165, "symmetry": "Au (∥ b)", "relative_intensity": 2, "raman_active": false, "kinetic_energy": "O 58%, Mn 31%"}, {"frequency_cm-1": 173, "symmetry": "Bg", "relative_intensity": null, "raman_active": true, "kinetic_energy": "O 53%, Mn 40%"}, {"frequency_cm-1": 174, "symmetry": "Au (∥ b)", "relative_intensity": 6, "raman_active": false, "kinetic_energy": "Mn 61%, O 29%"}, {"frequency_cm-1": 177, "symmetry": "Ag", "relative_intensity": null, "raman_active": true, "kinetic_energy": "O 72%, P 16%", "motion": "turns P₂O₇ groups"}, {"frequency_cm-1": 182, "symmetry": "Bu (⊥ b)", "relative_intensity": 5, "raman_active": false, "kinetic_energy": "O 42%, Mn 34%, Sr 15%"}, {"frequency_cm-1": 183, "symmetry": "Au (∥ b)", "relative_intensity": 6, "raman_active": false, "kinetic_energy": "O 38%, Sr 29%, Mn 28%"}, {"frequency_cm-1": 183, "symmetry": "Bg", "relative_intensity": null, "raman_active": true, "kinetic_energy": "O 64%, Mn 26%"}, {"frequency_cm-1": 193, "symmetry": "Bu (⊥ b)", "relative_intensity": 6, "raman_active": false, "kinetic_energy": "O 67%, Mn 19%"}, {"frequency_cm-1": 195, "symmetry": "Ag", "relative_intensity": null, "raman_active": true, "kinetic_energy": "O 67%, Mn 26%"}, {"frequency_cm-1": 195, "symmetry": "Bg", "relative_intensity": null, "raman_active": true, "kinetic_energy": "O 67%, Mn 24%"}, {"frequency_cm-1": 200, "symmetry": "Au (∥ b)", "relative_intensity": 1, "raman_active": false, "kinetic_energy": "O 49%, Mn 42%"}, {"frequency_cm-1": 206, "symmetry": "Au (∥ b)", "relative_intensity": 9, "raman_active": false, "kinetic_energy": "O 55%, Mn 26%"}, {"frequency_cm-1": 210, "symmetry": "Bu (⊥ b)", "relative_intensity": 1, "raman_active": false, "kinetic_energy": "Mn 68%, O 21%"}, {"frequency_cm-1": 211, "symmetry": "Ag", "relative_intensity": null, "raman_active": true, "kinetic_energy": "O 73%, P 18%", "motion": "turns P₂O₇ groups"}, {"frequency_cm-1": 215, "symmetry": "Bg", "relative_intensity": null, "raman_active": true, "kinetic_energy": "O 62%, Mn 20%, P 18%"}, {"frequency_cm-1": 216, "symmetry": "Au (∥ b)", "relative_intensity": 5, "raman_active": false, "kinetic_energy": "O 60%, Mn 32%"}, {"frequency_cm-1": 220, "symmetry": "Au (∥ b)", "relative_intensity": 0, "raman_active": false, "kinetic_energy": "O 78%, Mn 17%", "motion": "bends P₂O₇ groups"}, {"frequency_cm-1": 222, "symmetry": "Bg", "relative_intensity": null, "raman_active": true, "kinetic_energy": "O 67%, Mn 31%", "motion": "bends P₂O₇ groups"}, {"frequency_cm-1": 225, "symmetry": "Bu (⊥ b)", "relative_intensity": 37, "raman_active": false, "kinetic_energy": "Mn 55%, O 40%"}, {"frequency_cm-1": 230, "symmetry": "Ag", "relative_intensity": null, "raman_active": true, "kinetic_energy": "O 78%", "motion": "bends P₂O₇ groups"}, {"frequency_cm-1": 235, "symmetry": "Bu (⊥ b)", "relative_intensity": 15, "raman_active": false, "kinetic_energy": "O 69%, Mn 24%"}, {"frequency_cm-1": 240, "symmetry": "Bg", "relative_intensity": null, "raman_active": true, "kinetic_energy": "O 64%, Mn 27%"}, {"frequency_cm-1": 244, "symmetry": "Ag", "relative_intensity": null, "raman_active": true, "kinetic_energy": "O 55%, Mn 26%, P 19%", "motion": "stretches Mn–O"}, {"frequency_cm-1": 245, "symmetry": "Ag", "relative_intensity": null, "raman_active": true, "kinetic_energy": "Mn 56%, O 40%", "motion": "stretches Mn–O"}, {"frequency_cm-1": 245, "symmetry": "Bu (⊥ b)", "relative_intensity": 33, "raman_active": false, "kinetic_energy": "O 54%, Mn 38%"}, {"frequency_cm-1": 247, "symmetry": "Bg", "relative_intensity": null, "raman_active": true, "kinetic_energy": "O 72%, P 24%"}, {"frequency_cm-1": 248, "symmetry": "Au (∥ b)", "relative_intensity": 0, "raman_active": false, "kinetic_energy": "Mn 62%, O 30%"}, {"frequency_cm-1": 264, "symmetry": "Bu (⊥ b)", "relative_intensity": 7, "raman_active": false, "kinetic_energy": "O 59%, Mn 28%", "motion": "stretches Mn–O"}, {"frequency_cm-1": 270, "symmetry": "Bg", "relative_intensity": null, "raman_active": true, "kinetic_energy": "O 76%", "motion": "stretches Mn–O"}, {"frequency_cm-1": 271, "symmetry": "Ag", "relative_intensity": null, "raman_active": true, "kinetic_energy": "O 85%", "motion": "bends P₂O₇ groups"}, {"frequency_cm-1": 275, "symmetry": "Au (∥ b)", "relative_intensity": 0, "raman_active": false, "kinetic_energy": "O 50%, Mn 39%", "motion": "stretches Mn–O"}, {"frequency_cm-1": 279, "symmetry": "Au (∥ b)", "relative_intensity": 10, "raman_active": false, "kinetic_energy": "O 76%, Mn 16%", "motion": "bends P₂O₇ groups"}, {"frequency_cm-1": 280, "symmetry": "Bu (⊥ b)", "relative_intensity": 12, "raman_active": false, "kinetic_energy": "O 66%, Mn 24%", "motion": "stretches Mn–O"}, {"frequency_cm-1": 345, "symmetry": "Au (∥ b)", "relative_intensity": 0, "raman_active": false, "kinetic_energy": "O 89%", "motion": "bends P₂O₇ groups"}, {"frequency_cm-1": 350, "symmetry": "Ag", "relative_intensity": null, "raman_active": true, "kinetic_energy": "O 94%", "motion": "bends P₂O₇ groups"}, {"frequency_cm-1": 356, "symmetry": "Bg", "relative_intensity": null, "raman_active": true, "kinetic_energy": "O 88%", "motion": "bends P₂O₇ groups"}, {"frequency_cm-1": 361, "symmetry": "Ag", "relative_intensity": null, "raman_active": true, "kinetic_energy": "O 91%", "motion": "bends P₂O₇ groups"}, {"frequency_cm-1": 362, "symmetry": "Ag", "relative_intensity": null, "raman_active": true, "kinetic_energy": "O 96%", "motion": "bends P₂O₇ groups"}, {"frequency_cm-1": 367, "symmetry": "Au (∥ b)", "relative_intensity": 0, "raman_active": false, "kinetic_energy": "O 86%", "motion": "bends P₂O₇ groups"}, {"frequency_cm-1": 367, "symmetry": "Bu (⊥ b)", "relative_intensity": 1, "raman_active": false, "kinetic_energy": "O 83%", "motion": "bends P₂O₇ groups"}, {"frequency_cm-1": 368, "symmetry": "Bg", "relative_intensity": null, "raman_active": true, "kinetic_energy": "O 88%", "motion": "bends P₂O₇ groups"}, {"frequency_cm-1": 371, "symmetry": "Bu (⊥ b)", "relative_intensity": 0, "raman_active": false, "kinetic_energy": "O 85%", "motion": "bends P₂O₇ groups"}, {"frequency_cm-1": 381, "symmetry": "Au (∥ b)", "relative_intensity": 0, "raman_active": false, "kinetic_energy": "O 91%", "motion": "bends P₂O₇ groups"}, {"frequency_cm-1": 388, "symmetry": "Bu (⊥ b)", "relative_intensity": 2, "raman_active": false, "kinetic_energy": "O 86%", "motion": "bends P₂O₇ groups"}, {"frequency_cm-1": 397, "symmetry": "Bg", "relative_intensity": null, "raman_active": true, "kinetic_energy": "O 89%", "motion": "bends P₂O₇ groups"}, {"frequency_cm-1": 440, "symmetry": "Bg", "relative_intensity": null, "raman_active": true, "kinetic_energy": "O 91%", "motion": "bends P₂O₇ groups"}, {"frequency_cm-1": 446, "symmetry": "Bu (⊥ b)", "relative_intensity": 5, "raman_active": false, "kinetic_energy": "O 93%", "motion": "bends P₂O₇ groups"}, {"frequency_cm-1": 458, "symmetry": "Ag", "relative_intensity": null, "raman_active": true, "kinetic_energy": "O 92%", "motion": "bends P₂O₇ groups"}, {"frequency_cm-1": 458, "symmetry": "Au (∥ b)", "relative_intensity": 2, "raman_active": false, "kinetic_energy": "O 90%", "motion": "bends P₂O₇ groups"}, {"frequency_cm-1": 461, "symmetry": "Bu (⊥ b)", "relative_intensity": 3, "raman_active": false, "kinetic_energy": "O 92%", "motion": "bends P₂O₇ groups"}, {"frequency_cm-1": 461, "symmetry": "Bg", "relative_intensity": null, "raman_active": true, "kinetic_energy": "O 94%", "motion": "bends P₂O₇ groups"}, {"frequency_cm-1": 470, "symmetry": "Ag", "relative_intensity": null, "raman_active": true, "kinetic_energy": "O 95%", "motion": "bends P₂O₇ groups"}, {"frequency_cm-1": 482, "symmetry": "Au (∥ b)", "relative_intensity": 3, "raman_active": false, "kinetic_energy": "O 87%", "motion": "bends P₂O₇ groups"}, {"frequency_cm-1": 505, "symmetry": "Bg", "relative_intensity": null, "raman_active": true, "kinetic_energy": "O 75%, P 24%", "motion": "bends P₂O₇ groups"}, {"frequency_cm-1": 505, "symmetry": "Ag", "relative_intensity": null, "raman_active": true, "kinetic_energy": "O 73%, P 26%", "motion": "bends P₂O₇ groups"}, {"frequency_cm-1": 508, "symmetry": "Au (∥ b)", "relative_intensity": 0, "raman_active": false, "kinetic_energy": "O 77%, P 21%", "motion": "bends P₂O₇ groups"}, {"frequency_cm-1": 509, "symmetry": "Bu (⊥ b)", "relative_intensity": 6, "raman_active": false, "kinetic_energy": "O 77%, P 21%", "motion": "bends P₂O₇ groups"}, {"frequency_cm-1": 524, "symmetry": "Ag", "relative_intensity": null, "raman_active": true, "kinetic_energy": "O 70%, P 29%", "motion": "bends P₂O₇ groups"}, {"frequency_cm-1": 528, "symmetry": "Au (∥ b)", "relative_intensity": 14, "raman_active": false, "kinetic_energy": "O 70%, P 29%", "motion": "bends P₂O₇ groups"}, {"frequency_cm-1": 530, "symmetry": "Bu (⊥ b)", "relative_intensity": 1, "raman_active": false, "kinetic_energy": "O 73%, P 25%", "motion": "bends P₂O₇ groups"}, {"frequency_cm-1": 533, "symmetry": "Bg", "relative_intensity": null, "raman_active": true, "kinetic_energy": "O 77%, P 22%", "motion": "bends P₂O₇ groups"}, {"frequency_cm-1": 546, "symmetry": "Au (∥ b)", "relative_intensity": 41, "raman_active": false, "kinetic_energy": "O 67%, P 31%", "motion": "bends P₂O₇ groups"}, {"frequency_cm-1": 546, "symmetry": "Ag", "relative_intensity": null, "raman_active": true, "kinetic_energy": "O 69%, P 30%", "motion": "bends P₂O₇ groups"}, {"frequency_cm-1": 552, "symmetry": "Bg", "relative_intensity": null, "raman_active": true, "kinetic_energy": "O 62%, P 37%", "motion": "bends P₂O₇ groups"}, {"frequency_cm-1": 555, "symmetry": "Bu (⊥ b)", "relative_intensity": 16, "raman_active": false, "kinetic_energy": "O 77%, P 22%", "motion": "bends P₂O₇ groups"}, {"frequency_cm-1": 561, "symmetry": "Bu (⊥ b)", "relative_intensity": 64, "raman_active": false, "kinetic_energy": "O 64%, P 33%", "motion": "bends P₂O₇ groups"}, {"frequency_cm-1": 564, "symmetry": "Au (∥ b)", "relative_intensity": 8, "raman_active": false, "kinetic_energy": "O 75%, P 23%", "motion": "bends P₂O₇ groups"}, {"frequency_cm-1": 572, "symmetry": "Ag", "relative_intensity": null, "raman_active": true, "kinetic_energy": "O 76%, P 24%", "motion": "bends P₂O₇ groups"}, {"frequency_cm-1": 579, "symmetry": "Bg", "relative_intensity": null, "raman_active": true, "kinetic_energy": "O 80%, P 19%", "motion": "bends P₂O₇ groups"}, {"frequency_cm-1": 591, "symmetry": "Au (∥ b)", "relative_intensity": 2, "raman_active": false, "kinetic_energy": "O 80%, P 19%", "motion": "bends P₂O₇ groups"}, {"frequency_cm-1": 600, "symmetry": "Ag", "relative_intensity": null, "raman_active": true, "kinetic_energy": "O 78%, P 21%", "motion": "bends P₂O₇ groups"}, {"frequency_cm-1": 604, "symmetry": "Bg", "relative_intensity": null, "raman_active": true, "kinetic_energy": "O 85%", "motion": "bends P₂O₇ groups"}, {"frequency_cm-1": 606, "symmetry": "Bu (⊥ b)", "relative_intensity": 3, "raman_active": false, "kinetic_energy": "O 83%, P 16%", "motion": "bends P₂O₇ groups"}, {"frequency_cm-1": 717, "symmetry": "Ag", "relative_intensity": null, "raman_active": true, "kinetic_energy": "P 53%, O 47%", "motion": "stretches P–O symmetrically"}, {"frequency_cm-1": 719, "symmetry": "Au (∥ b)", "relative_intensity": 4, "raman_active": false, "kinetic_energy": "P 54%, O 46%", "motion": "stretches P–O symmetrically"}, {"frequency_cm-1": 728, "symmetry": "Bu (⊥ b)", "relative_intensity": 8, "raman_active": false, "kinetic_energy": "P 51%, O 48%", "motion": "stretches P–O symmetrically"}, {"frequency_cm-1": 728, "symmetry": "Bg", "relative_intensity": null, "raman_active": true, "kinetic_energy": "P 52%, O 48%", "motion": "stretches P–O symmetrically"}, {"frequency_cm-1": 919, "symmetry": "Bg", "relative_intensity": null, "raman_active": true, "kinetic_energy": "O 81%, P 19%", "motion": "stretches P–O"}, {"frequency_cm-1": 921, "symmetry": "Ag", "relative_intensity": null, "raman_active": true, "kinetic_energy": "O 80%, P 20%", "motion": "stretches P–O"}, {"frequency_cm-1": 925, "symmetry": "Au (∥ b)", "relative_intensity": 66, "raman_active": false, "kinetic_energy": "O 81%, P 19%", "motion": "stretches P–O"}, {"frequency_cm-1": 929, "symmetry": "Bu (⊥ b)", "relative_intensity": 91, "raman_active": false, "kinetic_energy": "O 81%, P 19%", "motion": "stretches P–O"}, {"frequency_cm-1": 991, "symmetry": "Bu (⊥ b)", "relative_intensity": 100, "raman_active": false, "kinetic_energy": "O 78%, P 22%", "motion": "stretches P–O"}, {"frequency_cm-1": 994, "symmetry": "Au (∥ b)", "relative_intensity": 3, "raman_active": false, "kinetic_energy": "O 79%, P 21%", "motion": "stretches P–O"}, {"frequency_cm-1": 1006, "symmetry": "Bg", "relative_intensity": null, "raman_active": true, "kinetic_energy": "O 89%", "motion": "stretches P–O"}, {"frequency_cm-1": 1012, "symmetry": "Ag", "relative_intensity": null, "raman_active": true, "kinetic_energy": "O 93%", "motion": "stretches P–O antisymmetrically"}, {"frequency_cm-1": 1023, "symmetry": "Au (∥ b)", "relative_intensity": 17, "raman_active": false, "kinetic_energy": "O 91%", "motion": "stretches P–O"}, {"frequency_cm-1": 1027, "symmetry": "Bu (⊥ b)", "relative_intensity": 22, "raman_active": false, "kinetic_energy": "O 90%", "motion": "stretches P–O"}, {"frequency_cm-1": 1032, "symmetry": "Bg", "relative_intensity": null, "raman_active": true, "kinetic_energy": "O 84%, P 16%", "motion": "stretches P–O"}, {"frequency_cm-1": 1039, "symmetry": "Ag", "relative_intensity": null, "raman_active": true, "kinetic_energy": "O 81%, P 19%", "motion": "stretches P–O symmetrically"}, {"frequency_cm-1": 1055, "symmetry": "Ag", "relative_intensity": null, "raman_active": true, "kinetic_energy": "O 62%, P 38%", "motion": "stretches P–O antisymmetrically"}, {"frequency_cm-1": 1058, "symmetry": "Au (∥ b)", "relative_intensity": 12, "raman_active": false, "kinetic_energy": "O 65%, P 35%", "motion": "stretches P–O"}, {"frequency_cm-1": 1067, "symmetry": "Bu (⊥ b)", "relative_intensity": 65, "raman_active": false, "kinetic_energy": "O 66%, P 34%", "motion": "stretches P–O"}, {"frequency_cm-1": 1067, "symmetry": "Bg", "relative_intensity": null, "raman_active": true, "kinetic_energy": "O 62%, P 38%", "motion": "stretches P–O antisymmetrically"}, {"frequency_cm-1": 1084, "symmetry": "Bu (⊥ b)", "relative_intensity": 86, "raman_active": false, "kinetic_energy": "O 56%, P 44%", "motion": "stretches P–O antisymmetrically"}, {"frequency_cm-1": 1086, "symmetry": "Au (∥ b)", "relative_intensity": 65, "raman_active": false, "kinetic_energy": "O 59%, P 41%", "motion": "stretches P–O antisymmetrically"}, {"frequency_cm-1": 1094, "symmetry": "Ag", "relative_intensity": null, "raman_active": true, "kinetic_energy": "O 58%, P 42%", "motion": "stretches P–O antisymmetrically"}, {"frequency_cm-1": 1124, "symmetry": "Au (∥ b)", "relative_intensity": 24, "raman_active": false, "kinetic_energy": "O 56%, P 44%", "motion": "stretches P–O antisymmetrically"}, {"frequency_cm-1": 1126, "symmetry": "Ag", "relative_intensity": null, "raman_active": true, "kinetic_energy": "O 58%, P 42%", "motion": "stretches P–O antisymmetrically"}, {"frequency_cm-1": 1131, "symmetry": "Bu (⊥ b)", "relative_intensity": 55, "raman_active": false, "kinetic_energy": "O 55%, P 45%", "motion": "stretches P–O antisymmetrically"}, {"frequency_cm-1": 1136, "symmetry": "Bg", "relative_intensity": null, "raman_active": true, "kinetic_energy": "O 56%, P 44%", "motion": "stretches P–O antisymmetrically"}, {"frequency_cm-1": 1138, "symmetry": "Ag", "relative_intensity": null, "raman_active": true, "kinetic_energy": "O 55%, P 45%", "motion": "stretches P–O antisymmetrically"}, {"frequency_cm-1": 1158, "symmetry": "Bg", "relative_intensity": null, "raman_active": true, "kinetic_energy": "O 56%, P 44%", "motion": "stretches P–O antisymmetrically"}, {"frequency_cm-1": 1164, "symmetry": "Au (∥ b)", "relative_intensity": 39, "raman_active": false, "kinetic_energy": "O 55%, P 45%", "motion": "stretches P–O antisymmetrically"}, {"frequency_cm-1": 1170, "symmetry": "Bu (⊥ b)", "relative_intensity": 94, "raman_active": false, "kinetic_energy": "O 55%, P 45%", "motion": "stretches P–O antisymmetrically"}, {"frequency_cm-1": 1213, "symmetry": "Bg", "relative_intensity": null, "raman_active": true, "kinetic_energy": "O 56%, P 44%", "motion": "stretches P–O antisymmetrically"}]}, "structure": {"cell": {"a": 7.69, "b": 7.819, "c": 9.662, "beta": 111.68}, "sites": [["Sr", "2a", 0, 0, 0], ["Mn", "2b", 0.5, 0, 0], ["Mn", "4e", 0.3078, 0.1201, 0.4668], ["P", "4e", 0.106, 0.061, 0.7044], ["P", "4e", 0.3803, 0.7044, 0.1925], ["O", "4e", 0.0889, 0.5212, 0.8], ["O", "4e", 0.1213, 0.1833, 0.5884], ["O", "4e", 0.1819, 0.6227, 0.1776], ["O", "4e", 0.2298, 0.117, 0.864], ["O", "4e", 0.3309, 0.8735, 0.1113], ["O", "4e", 0.4666, 0.5815, 0.1132], ["O", "4e", 0.4907, 0.7143, 0.359]], "relaxed_in": "r²SCAN+U (U = 1.7 eV on Mn)", "starting_structure": "a measured one from the Crystallography Open Database"}, "ground_state": {"method": "r²SCAN+U", "program": "dft", "energy_above_hull_meV_per_atom": 0, "magnetic_order": "ferrimagnetic", "kind_of_order_is_decided_in_this_method": false}, "notes_on_the_results": {"notes": ["The second strongest line, at 1170 cm⁻¹, is 94% as strong as the strongest, so a small error could make them change places.", "The Born charges, as means over directions and each element's atoms, are 2.60 for Sr, 2.46 for Mn, 3.53 for P and −1.72 for O. A line's dipole needn't follow from the mean Born charges, since their principal values run from −3.28 to −1.00 for O.", "The remaining notes are on the crystal's structure and ground state.", "The magnetic order is undecided, since the lowest states are too close to rank with confidence.", "The gap depends on the order: in r²SCAN+U and on the same k-points, another state, with opposed spins and no net moment, has a gap that is 0.10 eV wider."]}, "run_times": {"this_property": ["r²SCAN+U finite-difference Γ-point phonons with their ground state (44 atoms, 3×3×3 k-mesh, spin-polarised): 26 min on 16 vCPUs (AMD EPYC).", "r²SCAN+U single point with Berry-phase polarisation, 67 runs (44 atoms, 3×3×3 k-mesh, spin-polarised): 16 to 50 s each on 16 vCPUs (AMD EPYC), summing to 41 min.", "HSE06 single point (44 atoms, 6 k-points, spin-polarised): 51 s on 16 vCPUs (AMD EPYC).", "HSE06 DFPT permittivity and Born charges with their ground state (44 atoms, 6 k-points, further k-points of its own for the field's response, spin-polarised): 9.2 min on 32 vCPUs (AMD EPYC).", "Together these used 23 vCPU-hours."]}}